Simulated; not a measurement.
{"title": "First ligand exchange, on AlN(10-10), with one NH₂ on each top Al and one H on each top N: SiH₂Cl₂ binds at N–H and loses Cl as HCl", "sort": "first ligand exchange", "process": "Steps of this sort occur in a precursor's half-cycle of atomic layer deposition. These molecules and this surface are one of many combinations that were calculated for comparison, and need not be a working process.", "equation": "N–H* + SiH₂Cl₂ → N–SiH₂Cl* + HCl", "notation": "A star marks what is bound to the surface.", "surface": "AlN(10-10), with one NH₂ on each top Al and one H on each top N", "molecules": ["SiH₂Cl₂, dichlorosilane (DCS)", "HCl, hydrogen chloride"], "series": [{"series": "on several surfaces: SiH₂Cl₂ binds at X–H and loses Cl as HCl", "what_changes": "the surface", "here": "AlN(10-10), with one NH₂ on each top Al and one H on each top N"}, {"series": "on AlN(10-10), with one NH₂ on each top Al and one H on each top N: SiH₂L₂ binds at N–H and loses L as HL", "what_changes": "the ligand L", "here": "Cl"}, {"series": "on AlN(10-10), with one NH₂ on each top Al and one H on each top N: a precursor of Si binds at N–H and loses Cl as HCl", "what_changes": "the rest of the precursor", "here": "SiH₂Cl₂"}], "method": {"slab": "The slab was cut from the bulk crystal, with 4 bilayers and the same ending on its back. That and the lowest 2 bilayers are held. The best arrangements from annealing with the learned potential PET-MAD-S were at most 0.01 eV lower in DFT. The cell has r²SCAN+rVV10's own lattice constants. For this record DFT relaxed all but the 72 held atoms of the slab's 144 (Al₄₈N₆₀H₃₆), in a periodic cell of 10.56 by 9.95 Å at 118° (0.93 nm²) that is 30 Å high.", "dft": "Plane-wave PAW DFT in our DFT code, with a cutoff of 510 eV (around which the plane waves fade out), the Γ point alone, Gaussian smearing of 0.01 eV and a dipole correction. Each gas is one molecule in a box, at the same cutoff. Structures were converged on r²SCAN+rVV10's own forces, to 0.03 eV/Å unless a doubt says otherwise, by our optimiser, in which a learned potential only chooses the next point. Each energy is then a single point with a search for lower electronic states, magnetic ones included. The values in HSE06-D3(BJ), rev-vdW-DF2, RPBE and ωB97M-V are such single points on r²SCAN+rVV10's structures, and not those methods' own minima or saddles. RPBE has no dispersion term, so can put a state that dispersion binds, as it does a large adsorbed molecule, far too high.", "search": "Paths were searched with the potential PET-MAD (PET-MAD-S 1.6, learned from r²SCAN without spin), with D3(BJ) added. From 20 choices of reacting atoms it relaxed 224 poses with the bonds half made, tried to climb from 35 of them to saddles, and drove the bonds from 20 other starts, and found 31 paths, repeats included. The choices were of these sorts: at an NH₂ bonded to one Al, with that group's own hydrogen; at an NH₂ bonded to one Al, with the proton brought to an NH₂ bonded to one Al; at an NH bonded to three Al, with that group's own hydrogen; at an NH bonded to three Al, with the proton brought to an NH₂ bonded to one Al; at an NH₂ bonded to one Al, with the proton of a neighbour, an NH bonded to three Al; at an NH₂ bonded to one Al, with the proton of a neighbour, an NH₂ bonded to one Al; at an NH bonded to three Al, with the proton of a neighbour, an NH₂ bonded to one Al; at an NH bonded to three Al, with the proton of a neighbour, an NH bonded to three Al. A second learned potential made 174 further searches for saddles and relaxed 200 poses of the adsorbed gas. 7 of the lowest paths were then tried in DFT. Each saddle has a negative curvature in DFT, and was followed down on both sides. A lower path, or another reaction altogether, may exist. Any barrier between the gas and the path's start wasn't searched for in DFT.", "zero_point_terms": "They are harmonic, from the vibrations of 13 atoms at and around the reacting bonds, with all the others held. Each is for r²SCAN+rVV10's own states, and needn't suit a method whose value is between others. ", "warnings": "The optimiser's points go through the program's interface for dynamics, which can warn of a trajectory's energy whenever the search jumps to an unrelated structure. A real change of electronic state at a given structure shows against its single point, and is then listed as a doubt."}, "known_errors": ["This sort of step missed our check against measurements. Against 4 measured apparent activation energies, of silanes with silica's OH and of water with Al–CH₃, with zero-point terms added, r²SCAN+rVV10 was off by 0.27 eV on average (31% of their mean size), and too low in 2. On the same structures the error was 0.26 eV (30%) in HSE06-D3(BJ), 0.28 eV (33%) in rev-vdW-DF2, 0.48 eV (56%) in RPBE. Of 5 differences over 0.3 eV between those cases, r²SCAN+rVV10 had the right sign in 3, and was off by 0.45 eV (55%) on average. One reference was measured in supercritical CO₂, and one is our slope through two measured rates. No barrier of a metal precursor, or on a nitride, was checked. As a rough test of energies, one molecule's ligand exchanges in r²SCAN+rVV10 released this share of a whole cycle's measured heat, which includes the film's condensation: 72% for Al₂O₃.", "In 97 random steps of this kind, searched with one potential, a second search with twice the tries found a path more than 0.1 eV lower, or one with no barrier, in 16, where barriers averaged 0.9 eV. Three slower ones hadn't ended, and neither search can find a mechanism that wasn't among its routes.", "On our structures, mostly of non-metals, VASP's single points repeated 133 of r²SCAN+rVV10's barriers to 0.008 eV on average (1% of their mean size), and 159 reaction energies to 0.012 eV (1%). A finer k-mesh moved such values by under 0.01 eV on average (under 1%), and by 0.17 eV at most.", "Energies are electronic ones, extrapolated to no smearing, with no zero-point, thermal or entropy terms and no spin–orbit coupling. They hold for this slab and coverage, and the slab's size wasn't varied for this case."], "doubts": ["Some of these results are doubtful; see the notes after them."], "reacting_bonds": {"site_and_mechanism": "at an NH₂ bonded to one Al, with the proton of a neighbour, an NH₂ bonded to one Al", "bonds_to_form": ["Si145–N103"], "bonds_to_break": ["N109–H111", "Si145–Cl148"], "pairs_that_the_search_drew_together": ["H111–Cl148"]}, "outcome": "Two saddles were found on the path.", "values": [{"quantity": "barrier"}, {"quantity": "saddle's energy from the gas", "definition": "The energy of saddle 1 less that of the reactants apart. It's negative where the saddle lies below the gas's level.", "eV": {"r²SCAN+rVV10": 0.27, "HSE06-D3(BJ)": 0.15, "rev-vdW-DF2": 0.36, "RPBE": 1.11, "ωB97M-V": 0.27}, "agreement": "The slab's 4 methods with dispersion agree on the sign, and span 0.21 eV, or 78% of r²SCAN+rVV10's value. RPBE, without dispersion, has the same sign as r²SCAN+rVV10.", "zero_point_term_to_add_eV": {"r²SCAN+rVV10": 0.04}}, {"quantity": "reverse barrier, out of an earlier well"}, {"quantity": "largest rise"}, {"quantity": "adsorption energy", "definition": "The energy of the adsorbed complex less that of the reactants apart. It's negative where the gas binds. In that state N103–Si145 formed already, though none of the step's bonds has parted. Only places near the reacting sites were searched.", "eV": {"r²SCAN+rVV10": -1.03, "HSE06-D3(BJ)": -1.29, "rev-vdW-DF2": -0.88, "RPBE": 0.29, "ωB97M-V": -1.01}, "agreement": "The slab's 4 methods with dispersion agree on the sign, and span 0.41 eV, or 40% of r²SCAN+rVV10's value. RPBE, without dispersion, has the opposite sign to r²SCAN+rVV10.", "zero_point_term_to_add_eV": {"r²SCAN+rVV10": 0.12}}, {"quantity": "reaction energy", "definition": "The energy of the products apart less that of the reactants apart. It's negative where the step releases energy. The surface after was relaxed from this path's end, and may not be in its lowest form.", "eV": {"r²SCAN+rVV10": -0.01, "HSE06-D3(BJ)": -0.2, "rev-vdW-DF2": 0.03, "RPBE": 0.59, "ωB97M-V": -0.06}, "agreement": "The slab's 4 methods with dispersion lie on both sides of zero, and span 0.23 eV.", "zero_point_term_to_add_eV": {"r²SCAN+rVV10": -0.05}}, {"quantity": "reaction energy to the lowest product found", "definition": "The same equation's energy, to the lowest product of a separate search over sites and conformers, which a learned potential proposed and DFT relaxed. No path to that product was calculated. This case's series take this value. Its route or site, before it relaxed: at an NH₂ bonded to one Al, with the proton of a neighbour, an NH₂ bonded to one Al. In it N103 is bonded to H104, H105, Al87 and Si145; N109 is bonded to H110, Si145 and Al89; Si145 is bonded to H146, H147, N109, N103 and Cl148.", "eV": {"r²SCAN+rVV10": -0.17, "HSE06-D3(BJ)": -0.35, "rev-vdW-DF2": -0.12, "RPBE": 0.5, "ωB97M-V": -0.24}, "agreement": "The slab's 4 methods with dispersion agree on the sign, and span 0.23 eV, or 135% of r²SCAN+rVV10's value. RPBE, without dispersion, has the opposite sign to r²SCAN+rVV10."}, {"quantity": "reaction energy before anything leaves", "definition": "The energy of the path's end less that of the reactants apart.", "eV": {"r²SCAN+rVV10": -0.48, "HSE06-D3(BJ)": -0.66, "rev-vdW-DF2": -0.41, "RPBE": 0.39, "ωB97M-V": -0.45}, "agreement": "The slab's 4 methods with dispersion agree on the sign, and span 0.25 eV, or 52% of r²SCAN+rVV10's value. RPBE, without dispersion, has the opposite sign to r²SCAN+rVV10.", "zero_point_term_to_add_eV": {"r²SCAN+rVV10": -0.01}}, {"quantity": "desorption energy of what leaves", "definition": "The energy of the products apart less that of the path's end. It includes the surface's relaxation afterwards, and no barrier to it was searched for.", "eV": {"r²SCAN+rVV10": 0.47, "HSE06-D3(BJ)": 0.47, "rev-vdW-DF2": 0.45, "RPBE": 0.2, "ωB97M-V": 0.39}, "agreement": "The slab's 4 methods with dispersion agree on the sign, and span 0.08 eV, or 17% of r²SCAN+rVV10's value. RPBE, without dispersion, has the same sign as r²SCAN+rVV10.", "zero_point_term_to_add_eV": {"r²SCAN+rVV10": -0.04}}], "notes": ["Where two minima follow each other on the path, the saddle between them wasn't located. They can differ in conformation or in bonding.", "DFT's first path began with a bond already parted or formed, and the way there raised its top to +0.27 eV from the reactants apart in r²SCAN+rVV10. It then tried the proposed paths that start whole and whose saddles lay below that. That gave no path, so this record gives the first."], "states": {"about": "All of these are r²SCAN+rVV10's, unless a key names another method. An atom's number is its place in the cell, and a bonded neighbour is any atom within about 1.3 times the sum of the covalent radii, which at a saddle can be a mere contact. Energies count from the surface before the step, with any arriving gas far away. An imaginary wavenumber is from DFT's curvature along a direction that the optimiser's model gave, so its size is a lower limit. Stiff vibrations are the harmonic ones above 1300 cm⁻¹, of the atoms around the reacting bonds alone. A slab's gap and edges are those of the whole thin slab at its k-points, surface states and underside included, so they aren't the material's own. Where a molecule has no bound empty level, its LUMO is a state of its box. The dipole is the whole cell's, and is positive where its positive end is on top.", "in_order": [{"state": "the surface before the step", "is": "a minimum", "lengths_Å": {"N109–H111": 1.01}, "stiff_vibrations_per_cm": [1570, 1587, 3472, 3483, 3580, 3585], "bonded_neighbours_Å": {"N103": "H105 1.01, H104 1.01, Al87 1.83", "N109": "H111 1.01, H110 1.01, Al89 1.83", "H111": "N109 1.01"}, "bader_charges_e": {"N103": -1.55, "N109": -1.55, "H111": 0.35}, "gap_eV": {"r²SCAN+rVV10": 4.15, "HSE06-D3(BJ)": 4.92}, "band_edges_from_the_vacuum_eV": {"r²SCAN+rVV10": {"highest_filled": -5.27, "lowest_empty": -1.12}, "HSE06-D3(BJ)": {"highest_filled": -5.92, "lowest_empty": -1.0}}, "dipole_e_Å": 0.0}, {"state": "the arriving gas", "is": "a molecule of SiH₂Cl₂", "lengths_Å": {"Si145–Cl148": 2.04}, "stiff_vibrations_per_cm": [2266, 2280], "bonded_neighbours_Å": {"Si145": "H147 1.47, H146 1.47, Cl148 2.04, Cl149 2.04", "Cl148": "Si145 2.04"}, "bader_charges_e": {"Si145": 2.91, "Cl148": -0.78}, "homo_lumo_gap_eV": {"r²SCAN+rVV10": 7.38, "HSE06-D3(BJ)": 8.02}}, {"state": "the adsorbed complex", "is": "a minimum off the path, the lowest that was found with the gas whole, which may lie at another site", "energy_eV": -1.03, "lengths_Å": {"Si145–Cl148": 2.29, "Si145–N97": 1.93, "Si145–N103": 1.98}, "stiff_vibrations_per_cm": [1577, 1608, 2180, 2278, 3371, 3464, 3486, 3579], "bonded_neighbours_Å": {"N97": "H98 1.02, H99 1.02, Al85 1.92, Si145 1.93", "N103": "H105 1.02, H104 1.02, Al87 1.92, Si145 1.98", "Si145": "H146 1.47, H147 1.48, N97 1.93, N103 1.98, Cl148 2.29, Cl149 2.36", "Cl148": "Si145 2.29"}, "bader_charges_e": {"N97": -1.62, "N103": -1.61, "Si145": 2.95, "Cl148": -0.79, "sum over the atoms from the gas": -0.04}, "gap_eV": {"r²SCAN+rVV10": 3.99, "HSE06-D3(BJ)": 4.73}, "dipole_e_Å": -0.87, "other_bonds_since_the_reactants": "N97–Si145 formed"}, {"state": "the path's start", "is": "a minimum", "energy_eV": -0.17, "lengths_Å": {"Si145–N103": 5.02, "N109–H111": 1.01, "Si145–Cl148": 2.04, "H111–Cl148": 2.78}}, {"state": "saddle 1", "is": "a saddle", "energy_eV": 0.27, "lengths_Å": {"Si145–N103": 3.59, "N109–H111": 1.02, "Si145–Cl148": 2.09, "H111–Cl148": 2.96}, "angles_deg": {"Cl148–Si145–N103": 70}, "imaginary_wavenumber_per_cm": 85, "stiff_vibrations_per_cm": [1542, 1588, 2181, 2207, 3411, 3469, 3544, 3646], "bonded_neighbours_Å": {"N103": "H104 1.01, H105 1.01, Al87 1.81", "N109": "H110 1.02, H111 1.02, Al89 1.90, Si145 2.36", "H111": "N109 1.02", "Si145": "H146 1.48, H147 1.48, Cl149 2.09, Cl148 2.09, N109 2.36", "Cl148": "Si145 2.09"}, "bader_charges_e": {"N103": -1.56, "N109": -1.47, "H111": 0.34, "Si145": 2.88, "Cl148": -0.79}, "gap_eV": {"r²SCAN+rVV10": 4.0, "HSE06-D3(BJ)": 4.79}, "dipole_e_Å": -0.5}, {"state": "intermediate 1", "is": "a minimum", "energy_eV": -1.26, "lengths_Å": {"Si145–N103": 1.97, "N109–H111": 1.06, "Si145–Cl148": 3.59, "H111–Cl148": 2.04}, "stiff_vibrations_per_cm": [1560, 1591, 2274, 2311, 2766, 3080, 3298, 3395], "bonded_neighbours_Å": {"N103": "H105 1.02, H104 1.04, Al87 1.93, Si145 1.97", "N109": "H110 1.03, H111 1.06, Si145 1.81, Al89 1.93", "H111": "N109 1.06", "Si145": "H147 1.47, H146 1.47, N109 1.81, N103 1.97, Cl149 2.35", "Cl148": "none"}, "bader_charges_e": {"N103": -1.68, "N109": -1.78, "H111": 0.46, "Si145": 2.95, "Cl148": -0.76}, "gap_eV": {"r²SCAN+rVV10": 3.49, "HSE06-D3(BJ)": 4.22}, "dipole_e_Å": -0.93, "other_bonds_since_the_reactants": "N109–Si145 formed"}, {"state": "intermediate 2", "is": "a minimum", "energy_eV": -1.16, "lengths_Å": {"Si145–N103": 1.98, "N109–H111": 1.06, "Si145–Cl148": 4.32, "H111–Cl148": 2.07}, "other_bonds_since_the_reactants": "N109–Si145 formed"}, {"state": "saddle 2", "is": "a saddle", "energy_eV": -0.32, "lengths_Å": {"Si145–N103": 1.99, "N109–H111": 2.61, "Si145–Cl148": 4.1, "H111–Cl148": 1.29}, "angles_deg": {"Cl148–Si145–N103": 107}, "imaginary_wavenumber_per_cm": 212, "stiff_vibrations_per_cm": [1595, 2115, 2199, 2830, 3357, 3443, 3465], "bonded_neighbours_Å": {"N103": "H104 1.02, H105 1.03, Al87 1.92, Si145 1.99", "N109": "H110 1.02, Si145 1.72, Al89 1.81", "H111": "Cl148 1.29", "Si145": "H147 1.48, H146 1.50, N109 1.72, N103 1.99, Cl149 2.33", "Cl148": "H111 1.29"}, "bader_charges_e": {"N103": -1.6, "N109": -1.99, "H111": 0.33, "Si145": 2.97, "Cl148": -0.34}, "gap_eV": {"r²SCAN+rVV10": 3.91, "HSE06-D3(BJ)": 4.67}, "dipole_e_Å": -0.82, "other_bonds_since_the_reactants": "N109–Si145 formed"}, {"state": "the path's end", "is": "a minimum", "energy_eV": -0.48, "lengths_Å": {"Si145–N103": 1.94, "N109–H111": 3.13, "Si145–Cl148": 4.0, "H111–Cl148": 1.34}, "stiff_vibrations_per_cm": [1596, 2138, 2216, 2250, 3328, 3440, 3503], "bonded_neighbours_Å": {"N103": "H104 1.02, H105 1.03, Al87 1.93, Si145 1.94", "N109": "H110 1.02, Si145 1.71, Al89 1.81", "H111": "Cl148 1.34", "Si145": "H147 1.47, H146 1.49, N109 1.71, N103 1.94, Cl149 2.48", "Cl148": "H111 1.34"}, "bader_charges_e": {"N103": -1.62, "N109": -2.0, "H111": 0.37, "Si145": 2.96, "Cl148": -0.45}, "gap_eV": {"r²SCAN+rVV10": 3.97, "HSE06-D3(BJ)": 4.72}, "dipole_e_Å": -0.97, "other_bonds_since_the_reactants": "N109–Si145 formed"}, {"state": "the surface after the step", "is": "a minimum", "lengths_Å": {"Si145–N103": 1.99}, "stiff_vibrations_per_cm": [1593, 2117, 2222, 3369, 3450, 3503], "bonded_neighbours_Å": {"N103": "H104 1.02, H105 1.02, Al87 1.92, Si145 1.99", "N109": "H110 1.02, Si145 1.72, Al89 1.81", "Si145": "H147 1.48, H146 1.50, N109 1.72, N103 1.99, Cl149 2.34"}, "bader_charges_e": {"N103": -1.6, "N109": -1.99, "Si145": 2.97}, "gap_eV": {"r²SCAN+rVV10": 3.96, "HSE06-D3(BJ)": 4.71}, "band_edges_from_the_vacuum_eV": {"r²SCAN+rVV10": {"highest_filled": -6.47, "lowest_empty": -2.51}, "HSE06-D3(BJ)": {"highest_filled": -7.13, "lowest_empty": -2.42}}, "dipole_e_Å": -0.74, "other_bonds_since_the_reactants": "N109–Si145 formed"}, {"state": "the leaving gas", "is": "a molecule of HCl", "lengths_Å": {"H111–Cl148": 1.28}, "stiff_vibrations_per_cm": [2974], "bonded_neighbours_Å": {"H111": "Cl148 1.28", "Cl148": "H111 1.28"}, "bader_charges_e": {"H111": 0.29, "Cl148": -0.29}, "homo_lumo_gap_eV": {"r²SCAN+rVV10": 7.77, "HSE06-D3(BJ)": 8.29}}]}, "structures": {"about": "Positions in Å of the reacting groups and the atoms that hold them, with the vacuum along +z. The slab is periodic in its plane, so two bonded atoms may be printed a cell apart. The minima and saddles are r²SCAN+rVV10's.", "the path's start": "Al87 0.61 8.74 17.55; Al89 3.35 10.21 17.53; N103 0.95 8.16 19.23; H104 1.82 8.32 19.72; H105 0.36 7.55 19.77; N109 3.69 9.71 19.25; H110 4.61 9.94 19.62; H111 3.01 9.83 19.98; Si145 2.92 11.51 22.41; H146 3.69 10.25 22.33; H147 2.67 11.93 23.80; Cl148 1.13 11.26 21.46; Cl149 3.98 12.99 21.47", "saddle 1": "Al87 0.60 8.73 17.55; Al89 3.33 10.24 17.52; N103 0.95 8.03 19.18; H104 1.52 8.48 19.87; H105 0.30 7.41 19.64; N109 3.67 10.15 19.39; H110 4.55 9.67 19.58; H111 3.93 11.12 19.57; Si145 2.76 10.00 21.57; H146 2.94 8.57 21.23; H147 2.16 9.93 22.93; Cl148 1.21 11.13 20.73; Cl149 4.47 11.07 22.11", "saddle 2": "Al87 0.61 8.80 17.51; Al89 3.32 10.20 17.53; N103 0.99 8.67 19.39; H104 0.66 9.56 19.77; H105 0.32 8.00 19.79; N109 3.51 9.63 19.24; H110 4.47 9.77 19.57; H111 3.86 10.88 21.51; Si145 2.76 8.47 20.27; H146 2.74 7.01 19.94; H147 2.17 8.86 21.57; Cl148 3.85 12.16 21.67; Cl149 4.80 8.09 21.34", "the path's end": "Al87 0.61 8.80 17.51; Al89 3.32 10.21 17.54; N103 0.95 8.66 19.40; H104 0.60 9.54 19.78; H105 0.28 7.98 19.77; N109 3.47 9.63 19.25; H110 4.37 9.86 19.66; H111 4.91 9.80 22.02; Si145 2.70 8.46 20.23; H146 2.74 7.01 19.90; H147 2.23 8.78 21.59; Cl148 4.83 11.10 22.35; Cl149 4.90 7.95 21.25"}, "notes_on_the_results": {"doubts": ["The path's start lies 0.85 eV above the adsorbed complex. No path up to it was converged, so a higher saddle may lie there. Or a much easier way may start from that complex.", "One of the potential's lowest adsorbed complexes reacted as DFT relaxed it, by this step or another, so there may be a way with no barrier, or a deeper well before the saddle.", "At saddle 1 none of the step's own bonds is clearly forming or breaking: each is either well beyond a bond's length or little changed by the unstable mode, in which Si145 moves most. So it's either a very loose saddle or that of another motion on the way, such as a group's turning. Values that rest on it are this path's, and a better path may lie lower."]}, "run_times": ["search for the step's paths with the learned potential PET-MAD and D3(BJ) (149 atoms): 13,064 s on 16 vCPUs (AMD EPYC).", "first guesses at the step's saddles with the learned potential PET-MAD and D3(BJ) (149 atoms): 678 s on 16 vCPUs (AMD EPYC).", "searches for saddles and their ends with a learned potential, and not DFT, 3 runs (149 atoms): 42 to 732 s each on one shared H100.", "turning groups about their bonds, with no energies: 2 s on 4 vCPUs (AMD EPYC).", "relaxations with a learned potential, and not DFT, 2 runs (147 to 149 atoms): 21 to 38 s each on one shared H100.", "checks of the proposed structures with the learned potential PET-MAD and D3(BJ), 2 runs (149 atoms): 69 to 2,023 s each on 8 vCPUs (AMD EPYC).", "r²SCAN+rVV10 relaxation in our DFT code, with the learned potential PET-MAD choosing the steps, 10 runs (144 to 149 atoms): 38 to 195 s each on 16 vCPUs (AMD EPYC, AMD EPYC 9755, Intel Xeon, Intel Xeon 6975P-C).", "r²SCAN+rVV10 single point in our DFT code, with a search for lower electronic states, 16 runs (144 to 149 atoms): 32 to 110 s each on 16 vCPUs (AMD EPYC, Intel Xeon).", "r²SCAN+rVV10 relaxation of a molecule in our DFT code, with the learned potential PET-MAD choosing the steps, 3 runs (2 to 5 atoms): 16 to 28 s each on 8 vCPUs (AMD EPYC, Intel Xeon).", "r²SCAN+rVV10 single point of a molecule in our DFT code, with a search for lower electronic states, 3 runs (2 to 5 atoms): 11 to 24 s each on 8 vCPUs (AMD EPYC, Intel Xeon).", "r²SCAN+rVV10 search for saddles and their ends in our DFT code, with the learned potential PET-MAD choosing the steps, 4 runs (149 atoms): 736 to 2,858 s each on 16 vCPUs (AMD EPYC, Intel Xeon, Intel Xeon 6975P-C).", "search for the lowest product with the learned potential PET-MAD and D3(BJ) (149 atoms): 392 s on 16 vCPUs (Intel Xeon).", "rev-vdW-DF2 single point in our DFT code, with a search for lower electronic states, 3 runs (144 to 149 atoms): 37 to 118 s each on 16 vCPUs (AMD EPYC, Intel Xeon).", "RPBE single point in our DFT code, with a search for lower electronic states, 3 runs (144 to 149 atoms): 17 to 160 s each on 16 vCPUs (AMD EPYC, Intel Xeon).", "HSE06-D3(BJ) single point in our DFT code, with a search for lower electronic states (147 atoms): 148 s on 16 vCPUs (Intel Xeon).", "ωB97M-V single point in our DFT code, with a search for lower electronic states (147 atoms): 562 s on 16 vCPUs (AMD EPYC).", "rev-vdW-DF2 single point of a molecule in our DFT code, with a search for lower electronic states, 3 runs (2 to 5 atoms): 9 to 24 s each on 8 vCPUs (AMD EPYC, Intel Xeon).", "RPBE single point of a molecule in our DFT code, with a search for lower electronic states, 3 runs (2 to 5 atoms): 5 to 15 s each on 8 vCPUs (AMD EPYC, Intel Xeon).", "HSE06-D3(BJ) single point of a molecule in our DFT code, with a search for lower electronic states, 3 runs (2 to 5 atoms): 9 to 30 s each on 8 vCPUs (AMD EPYC, Intel Xeon).", "ωB97M-V single point of a molecule in our DFT code, with a search for lower electronic states, 3 runs (2 to 5 atoms): 44 to 66 s each on 8 vCPUs (AMD EPYC, Intel Xeon).", "HSE06-D3(BJ) single point in our DFT code, with a search for lower electronic states (144 atoms): 16 s on one H200.", "ωB97M-V single point in our DFT code, with a search for lower electronic states (144 atoms): 23 s on one H200.", "rev-vdW-DF2 single points on 6 structures in our DFT code, with a search for lower electronic states (149 atoms): 392 s on 16 vCPUs (Intel Xeon).", "RPBE single points on 6 structures in our DFT code, with a search for lower electronic states (149 atoms): 349 s on 16 vCPUs (Intel Xeon).", "HSE06-D3(BJ) single points on 6 structures in our DFT code, with a search for lower electronic states (149 atoms): 1,062 s on 16 vCPUs (AMD EPYC).", "ωB97M-V single points on 6 structures in our DFT code, with a search for lower electronic states (149 atoms): 5,328 s on 16 vCPUs (Intel Xeon).", "r²SCAN+rVV10 force constants by finite differences in our DFT code, 8 runs (144 to 149 atoms): 197 to 1,134 s each on 16 vCPUs (AMD EPYC, Intel Xeon).", "r²SCAN+rVV10 force constants by finite differences in our DFT code, 3 runs (2 to 5 atoms): 37 to 112 s each on 8 vCPUs (AMD EPYC, Intel Xeon).", "HSE06-D3(BJ) single point in our DFT code, with a search for lower electronic states (149 atoms): 12 s on one H100.", "ωB97M-V single point in our DFT code, with a search for lower electronic states (149 atoms): 25 s on one H100."]}